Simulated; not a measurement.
{"property": "capture of carriers at a defect's level", "host": "4H-SiC", "formula": "SiC", "space_group": "P6_3mc", "defect": "O on a site of C next to P on a site of Si", "symbol": "O_C–P_Si", "level": "(+3/+2)", "lies_on": "the hexagonal site of C and the quasi-cubic site of Si", "series": ["Capture at the levels of O_C–P_Si in 4H-SiC", "Capture at the (+3/+2) level of O_C in 4H-SiC, alone and with a neighbouring defect", "Capture at the (+3/+2) level of P_Si in 4H-SiC, alone and with a neighbouring defect"], "method": "Every value is calculated by DFT, and not measured, in our plane-wave PAW DFT code. Each is under its method's name: the screened hybrid HSE06; DD-r²SCAN, which is r²SCAN with a share of 1/ε∞ = 0.151 of unscreened exact exchange; the middle-range hybrid HISS; or plain r²SCAN, whose gap is too narrow. The cell has 160 sites, on r²SCAN's lattice, with a shifted 2×2×2 k-mesh and smooth cutoffs centred on 510 eV (HSE06 and HISS) and 540 eV (DD-r²SCAN and r²SCAN). Each charge's start came from a search of many sites, shapes and spins in r²SCAN and HSE06, on an earlier build. HSE06 relaxed those starts. To find two states that a downhill path joins, one charge's structure is then given the other charge and relaxed. Each method relaxed both states at those spins, and followed each along the line through the minima, with closed shells kept unpolarised. Lower electronic states were searched for at both minima's structures, and not at the other points. The points take a looser SCF tolerance than the default, which moved a test's energy by under 0.2 meV. Where the carrier leaves its orbital on the defect, the difference of the two curves is extended as a straight line. Levels have Kumagai and Oba's correction (Phys. Rev. B 89, 195205), and count from that method's own band edges. The ions beyond the cell are added, as a second vibration that a point charge displaces, to the relaxation energies, Huang–Rhys factors, light, barriers and cross-sections. Cross-sections follow Alkauskas, Yan and Van de Walle (Phys. Rev. B 90, 075202), on each method's anharmonic curves. All take HSE06's electron–phonon coupling with the bands within 26 meV of the edge, uncorrected for the cell's charge, and a point charge's Sommerfeld factor at HSE06's harmonic mean mass. That analysis is by our own code. There is no spin–orbit coupling, dispersion term, vibrational entropy or narrowing of the gap by vibrations.", "lab_check": {"result": "This kind missed most of the marks that were set before it was compared with measurements. Only its levels passed. The figures are HSE06's, mostly for Si, Ge and GaN, and no gate oxide or silicon nitride was checked.", "levels": "Passed in HSE06 and DD-r²SCAN, and missed in the other two. 55 of 57 were found, and missed by 0.13 eV on average (10% of the gap), and by up to 0.67. DD-r²SCAN's missed by 0.13, HISS's by 0.18 and r²SCAN's by 0.28. Differences within a host missed by 0.14 eV, which is 90% of their mean size, though those over 0.2 eV had the right sign in 93% of pairs. The only three in oxides (Ga₂O₃ and ZnO) were all about 0.4 eV too shallow (34 to 71% of their depth). HSE06's gaps of GaN and AlN are 8% too narrow, and the other hybrids' 5 to 16% too wide. Oxides' gaps may be further off.", "relaxation_energies": "Missed. 20 were too large by 0.17 eV on average (53% of the measured mean), as an offset and not a factor, and the other hybrids' were larger still. In GaN about 0.07 eV of that comes from how the measured ones are defined. Changes within a host were good to 28%, and those over 0.1 eV had the right sign in 96% of pairs. Ten phonon energies were 37% too low, largely as they leave out the ions beyond the cell.", "light": "Missed. All 16 energies were too low, by 0.45 eV on average (17%; DD-r²SCAN's missed by 12% and HISS's by 11%) and by up to 1.3 in ZnO, though changes over 0.2 eV within a host all had the right sign. Ten widths in GaN were within 11% on average, but their order was unreliable.", "cross_sections": "Missed badly. 30 of 44 got a value. The 16 that release under three times their relaxation energy were off by a median factor of 10, and by up to 10⁵. The other 14 were off by a median factor of about 6,000, and by up to 10¹⁰ or more, nearly all too low, as were all 7 at attractive centres.", "barriers": "Missed. The cross-sections' own had a value for only 11, which missed by 0.02 eV on average, or as much as their size. Of the 16 classical barriers on the curves, 8 were under 0.1 eV, and the rest were 0.12 to 2.3 eV. So a high barrier or a small cross-section here doesn't show that the real capture is slow."}, "known_error": "A random sample, of 69 levels of 25 defects, was repeated in HSE06 in a cell about twice as large, at one k-point. In gaps over 2 eV the levels moved by 0.3% of the gap on average, the relaxation energies by 1.5% of their mean and the barriers by 5% of theirs. In narrower gaps those were 1.3%, 7% and 27%, the last mostly in a few cases. Cross-sections typically moved under twofold, but at worst by over 10⁵ (in Ge). By the later, fuller set of those repeats, about one in nine distances between the minima, and one in seven Huang–Rhys factors, moved by 10% or more. Searching 26 crossings in all coordinates changed their barriers by about 20% of their mean, and lowered 5 by over 0.1 eV. In a small cell, VASP's HSE06 repeated 172 sums of the two relaxation energies to 0.3% of their mean in the wider gaps, and to 0.5% in the narrower. In one more it ended in another electronic state, and was 55% higher. A barrier that rests on an extended curve is rough. Searching 61 defects again, with three times the random moves, found a lower state at 7 of their 183 stable charges (4%).", "definitions": "Q is the mass-weighted distance along the straight line from the higher charge's minimum (x = 0) to the lower's (x = 1). A charge's relaxation energy is its energy at the other's structure above its own minimum. Its phonon energy is from the cell's curvature along Q about that minimum, and its Huang–Rhys factor counts the phonons in its relaxation. A barrier on the curves is the least classical energy at which the two states meet, with the carrier at its band's edge. Tunnelling or a crossing off the line can make a real activation energy far lower, and a repulsive centre's field adds to it. Marcus's is (released − λ)²/4λ, for the mean relaxation energy λ, where the two are within twofold. A capture is inverted if it releases more than the final charge's relaxation energy. Light's energies are vertical ones, between the level and that band's edge. They're given where they lie in the gap and both charges keep the carrier on the defect, and don't show that it glows. A width is at half height, for a Gaussian. It takes one vibration along the line for all those in the cell, and so is narrower than they would give wherever soft and stiff ones both take part. A cross-section is for direct capture by many phonons alone, into one final structure, and is the coefficient over √(3kT/m), with the density-of-states mass. It leaves out capture through excited or hydrogen-like states, other vibrations, Auger capture and light, so a real one can be far larger. The carrier is taken to be in its band, though many oxides trap holes by themselves. A host's atom between the sites, with an empty site beside it, has sometimes just swung aside by about 1 Å, with its bonds whole. A small v is a vacancy.", "notes_with_values_in_HSE06_unless_they_name_another_method": ["Some of these results are doubtful; see the notes after them."], "band_gap_eV": {"HSE06": 3.14, "DD-r²SCAN": 3.5, "HISS": 3.68, "r²SCAN": 2.61}, "level_above_valence_band_eV": {"HSE06": 0.26, "DD-r²SCAN": 0.32, "HISS": 0.42, "r²SCAN": -0.09}, "distance_between_the_minima_u½Å": {"HSE06": 1.15, "DD-r²SCAN": 1.13, "HISS": 1.17, "r²SCAN": 1.09}, "longest_move_of_an_atom_Å": {"HSE06": 0.19, "DD-r²SCAN": 0.18, "HISS": 0.19, "r²SCAN": 0.18}, "part_of_each_relaxation_energy_from_ions_beyond_the_cell_eV": 0.09, "states": [{"charge": 3, "net_spin_μB": 0, "structure_in_HSE06": "One P lies 0.38 Å from a 4-fold site of Si, with 3 C at 1.73 Å. One O lies on a 4-fold site of C, with 3 Si at 1.88 to 1.90 Å. Those two atoms are 2.50 Å apart.", "relaxation_energy_eV": {"HSE06": 0.62, "DD-r²SCAN": 0.62, "HISS": 0.72, "r²SCAN": 0.52}, "phonon_energy_meV": {"HSE06": 59, "DD-r²SCAN": 60, "HISS": 63, "r²SCAN": 57}, "Huang_Rhys_factor": {"HSE06": 9.7, "DD-r²SCAN": 9.6, "HISS": 11.0, "r²SCAN": 8.3}}, {"charge": 2, "net_spin_μB": 1, "structure_in_HSE06": "One P lies on a 4-fold site of Si, with 3 C at 1.78 to 1.79 Å. One O lies 0.44 Å from a 4-fold site of C, with 3 Si at 1.84 Å. Those two atoms are 2.62 Å apart.", "relaxation_energy_eV": {"HSE06": 0.57, "DD-r²SCAN": 0.59, "HISS": 0.65, "r²SCAN": 0.52}, "phonon_energy_meV": {"HSE06": 59, "DD-r²SCAN": 61, "HISS": 63, "r²SCAN": 58}, "Huang_Rhys_factor": {"HSE06": 9.0, "DD-r²SCAN": 9.0, "HISS": 9.7, "r²SCAN": 8.2}}], "electron_capture": {"reaction": "O_C–P_Si(+3) + e⁻ → O_C–P_Si(+2)", "centre": "attractive", "energy_released_eV": {"HSE06": 2.88, "DD-r²SCAN": 3.19, "HISS": 3.26, "r²SCAN": 2.7}, "barrier_rests_on_an_extended_curve_in": "r²SCAN", "barrier_on_the_curves_eV": {"HSE06": "not found, as the level stops moving", "DD-r²SCAN": "not found, as the level stops moving", "HISS": "not found, as the level stops moving", "r²SCAN": "over 2.5"}, "Marcus's_barrier_eV": {"HSE06": 2.19, "DD-r²SCAN": "over 2.5", "HISS": 2.44, "r²SCAN": 2.28}, "emitted_light_eV": {"HSE06": 2.31, "DD-r²SCAN": 2.6, "HISS": 2.61, "r²SCAN": 2.18}, "its_width_at_0_K_eV": {"HSE06": 0.42, "DD-r²SCAN": 0.43, "HISS": 0.45, "r²SCAN": 0.42}, "doubts_on_the_cross_section": "An attractive centre often captures much faster through its hydrogen-like states.", "direct_multiphonon_cross_section_at_300_K_cm²": {"r²SCAN": "under 1e-24"}, "in_HSE06": {"coupling_eV_per_u½Å": 0.11, "coupling_taken_at": "O_C–P_Si(+2)", "Sommerfeld_factor_at_300_K": 28.0}}, "hole_capture": {"reaction": "O_C–P_Si(+2) + h⁺ → O_C–P_Si(+3)", "centre": "repulsive", "energy_released_eV": {"HSE06": 0.26, "DD-r²SCAN": 0.32, "HISS": 0.42, "r²SCAN": -0.09}, "barrier_on_the_curves_eV": {"HSE06": 0.05, "DD-r²SCAN": 0.04, "HISS": 0.03}, "Marcus's_barrier_eV": {"HSE06": 0.05, "DD-r²SCAN": 0.03, "HISS": 0.03, "r²SCAN": 0.18}, "absorbed_light_that_frees_the_carrier_eV": {"HSE06": 0.83, "DD-r²SCAN": 0.9, "HISS": 1.07, "r²SCAN": 0.43}, "doubts_on_the_cross_section": "A point charge overstates the repulsion of so heavy or weakly screened a carrier.", "direct_multiphonon_cross_section_at_300_K_cm²": {"HSE06": 3.9e-20, "DD-r²SCAN": 6.8e-20, "HISS": 9e-20, "r²SCAN": 1.2e-22}, "its_range_among_the_hybrids_in_decades": 0.4, "in_HSE06": {"coupling_eV_per_u½Å": 0.057, "coupling_taken_at": "O_C–P_Si(+3)", "Sommerfeld_factor_at_300_K": 2.2e-05, "coefficient_at_300_K_cm³_per_s": 3.6e-13, "cross_section_cm²": {"150 K": 1.3e-21, "450 K": 2.1e-19}, "its_activation_energy_near_300_K_eV": 0.11}}, "agreement_between_methods": {"the_level_lies": {"in the gap's lower half": "HSE06, DD-r²SCAN and HISS", "outside the gap": "r²SCAN"}, "the_electron's_capture_is": {"inverted": "HSE06, DD-r²SCAN, HISS and r²SCAN"}, "the_hole's_capture_is": {"not inverted": "HSE06, DD-r²SCAN, HISS and r²SCAN"}, "range_of_λ_among_the_hybrids_as_percent_of_its_mean": 14}, "atoms_in_HSE06": {"orbital_that_takes_the_carrier": "By Löwdin's projections at x = 0.5 and one k-point, which can make like atoms differ, it has 47% on P1 (mostly p), 6% on C1 (mostly p), 6% on C2 (mostly p) and 6% on C3 (mostly p), and 3% on the half of the atoms that is furthest from the defect.", "bonds_and_near_distances_that_change_most_Å_from_+3_to_+2": ["C1–Si5 1.990 → 1.911", "Si6–C3 1.989 → 1.911", "Si4–C2 1.987 → 1.909", "Si3–O1 1.898 → 1.836", "C1–P1 1.726 → 1.785", "C2–P1 1.727 → 1.785"], "columns": "atom | place at x = 0, in Å from the defect's middle | move to x = 1, in Å | moments at x = 0 and 1, in μB | Bader charges likewise", "nearest_atoms": ["P1 | 1.02 -0.59 0.42 | -0.07 0.04 -0.02 | 0.00 0.44 | 2.55 1.97", "O1 | -1.02 0.59 -0.42 | -0.16 0.09 -0.08 | 0.00 0.08 | -1.66 -1.70", "C1 | 2.21 0.43 -0.31 | 0.07 -0.01 0.01 | 0.00 0.06 | -2.57 -2.58", "C2 | 0.72 -2.13 -0.31 | 0.04 -0.05 0.01 | 0.00 0.06 | -2.57 -2.58", "C3 | 0.73 -0.42 2.11 | 0.04 -0.02 0.06 | 0.00 0.06 | -2.57 -2.60", "Si1 | -0.86 2.33 0.29 | -0.02 0.00 -0.01 | 0.00 0.01 | 2.92 2.92", "Si2 | -2.45 -0.42 0.29 | -0.01 0.02 -0.01 | 0.00 0.01 | 2.92 2.92", "Si3 | -0.87 0.50 -2.31 | -0.02 0.01 0.01 | 0.00 0.01 | 2.91 2.92", "Si4 | 2.33 -3.12 0.32 | -0.02 0.01 -0.01 | 0.00 0.03 | 2.84 2.87", "Si5 | 3.87 -0.46 0.32 | -0.01 0.01 -0.01 | 0.00 0.03 | 2.84 2.87", "Si6 | 2.33 -1.35 2.84 | -0.01 0.01 0.00 | 0.00 0.03 | 2.83 2.86"]}, "curves_in_HSE06": {"columns": "x | Q in u½Å | the cell's energy in eV above its own minimum, of O_C–P_Si(+3) | of O_C–P_Si(+2). Brackets mark a point that the curve leaves out, as one charge's electrons are changing their state there or before it, and a dash one that wasn't obtained.", "points": ["-2.16 | -2.48 | 2.595 | 3.961", "-1.58 | -1.82 | 1.398 | 2.693", "-1.04 | -1.19 | 0.601 | 1.747", "-0.51 | -0.58 | 0.142 | 1.020", "0.00 | 0.00 | 0.000 | 0.484", "0.25 | 0.29 | 0.034 | 0.282", "0.50 | 0.57 | 0.136 | 0.129", "0.75 | 0.86 | 0.303 | 0.033", "1.00 | 1.15 | 0.532 | 0.000", "1.52 | 1.74 | 1.172 | 0.150", "2.03 | 2.33 | (1.938) | 0.607", "2.55 | 2.93 | (2.753) | 1.397", "3.11 | 3.58 | – | 2.506"]}, "host_crystal": {"primitive_cell_Å": ["3.0779 0.0000 0.0000", "-1.5390 2.6655 0.0000", "0.0000 0.0000 10.0772"], "supercell_matrix": [[0, 4, 0], [2, -1, -1], [-5, -2, 0]], "nearest_image_Å": 12.3, "means_over_directions_in_r²SCAN": {"optical_permittivity": 6.64, "static_permittivity": 10.0, "mean_longitudinal_optical_phonon_meV": 121}, "masses_of_one_band_and_valley_in_HSE06": {"electron": {"density_of_states": 0.35, "harmonic_mean": 0.34}, "hole": {"density_of_states": 1.6, "harmonic_mean": 0.68}}}, "notes_on_the_results": {"notes_with_values_in_HSE06_unless_they_name_another_method": ["In the search for starts this pair at +3 lay above its separated parts at every Fermi level, so there it isn't bound, and would last only while they can't move.", "In HSE06, DD-r²SCAN and HISS the level stops moving along the line before it reaches the conduction band. An excited state, which an extended curve may follow, or other motions could still take it there, so this doesn't show that electrons are captured slowly.", "In r²SCAN the level lies outside the gap, so one of the two charges would give up its carrier to a band."]}, "run_times": ["HSE06 relaxation and search for lower electronic states in our DFT code, 3 runs (160 atoms): 28 to 33 s each on one H100.", "HSE06 in our DFT code: both charges' relaxations, the points of both curves, and the searches for lower electronic states (160 atoms): 202 s on one H100.", "HSE06 relaxation of the perfect supercell, and band edges in the primitive cell, in our DFT code (160 atoms): 17 s on one H200.", "HSE06 electron–phonon couplings with the band edges in our DFT code (160 atoms): 147 s on one H100.", "DD-r²SCAN in our DFT code: both charges' relaxations, the points of both curves, and the searches for lower electronic states (160 atoms): 282 s on one H100.", "DD-r²SCAN relaxation of the perfect supercell, and band edges in the primitive cell, in our DFT code (160 atoms): 22 s on one H200.", "HISS in our DFT code: both charges' relaxations, the points of both curves, and the searches for lower electronic states (160 atoms): 257 s on one H100.", "HISS relaxation of the perfect supercell, and band edges in the primitive cell, in our DFT code (160 atoms): 24 s on one H200.", "r²SCAN in our DFT code: both charges' relaxations, the points of both curves, and the searches for lower electronic states (160 atoms): 1,204 s on 32 vCPUs (Intel Xeon 6975P-C).", "r²SCAN relaxation of the perfect supercell, and band edges in the primitive cell, in our DFT code (160 atoms): 27 s on 32 vCPUs (AMD EPYC)."]}